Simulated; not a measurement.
{"formula": "NH4FeMo2O8", "space_group": "Pnma", "property": "band gap", "method": {"name": "HSE06, without phonons or spin–orbit coupling", "program": "dft", "known_error": "In our tests on 44 magnetic insulators of 3d metals, HSE06 missed the measured gap, mostly an edge of absorption, by 0.7 eV on average, and was usually too wide."}, "notes": ["HSE06's band edges were sought on its k-mesh, at points where the ground state's bands lie at or near their edges, and where its own levels pointed to a narrower gap. So a place that symmetry doesn't fix is usually taken from those bands, and is only rough.", "Excitations within a partly filled d shell can absorb light far below this gap.", "Coordinates of k are in the reciprocal axes of the conventional cell.", "The remaining notes are on the crystal's structure and ground state.", "r²SCAN+U can choose the wrong magnetic order, or give one to a crystal that really has none."], "structure": {"cell": {"a": 14.794, "b": 5.671, "c": 8.77}, "sites": [["N", "4c", 0.1178, 0.25, 0.0388], ["H", "4c", 0.0717, 0.25, 0.1263], ["H", "4c", 0.1815, 0.25, 0.085], ["H", "8d", 0.109, 0.1027, 0.9727], ["Fe", "4c", 0.3835, 0.25, 0.1893], ["Mo", "4c", 0.2203, 0.25, 0.4993], ["Mo", "4c", 0.4659, 0.25, 0.7924], ["O", "4c", 0.1354, 0.25, 0.3673], ["O", "4c", 0.3244, 0.25, 0.3926], ["O", "4c", 0.3648, 0.25, 0.6961], ["O", "4c", 0.4486, 0.25, 0.9913], ["O", "8d", 0.0306, 0.501, 0.7694], ["O", "8d", 0.204, 0.5111, 0.6103]], "relaxed_in": "r²SCAN+U (U = 2.5 eV on Fe and 2.7 eV on Mo)", "starting_structure": "a measured one from the Crystallography Open Database"}, "values": {"band_gap_eV": 3.83, "gap_type": "direct", "valence_top_at": "near k = (0, 0.3, 0)", "conduction_bottom_at": "near k = (0, 0.3, 0)", "least_direct_gap_eV": 3.83, "sizes_of_the_largest_moments_within_atomic_spheres_μB": {"Fe": 4.07}}, "ground_state": {"method": "r²SCAN+U", "program": "dft", "energy_above_hull_meV_per_atom": 44, "band_gap_eV": 2.85, "magnetic_order": "antiferromagnetic"}, "run_times": {"this_property": ["HSE06 single point with band energies (64 atoms, 18 k-points, bands at 8 k-points, spin-polarised): 9.1 min on 32 vCPUs (Intel Xeon)."]}}